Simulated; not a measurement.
{"formula": "Bi3GaO6", "space_group": "Cmc2_1", "property": "piezoelectric response", "method": {"name": "r²SCAN, from the Berry phases and stresses of strained cells, the Born charges and the vibrations at Γ, at 0 K", "program": "dft", "known_error": "In our tests of r²SCAN on three crystals like wurtzite, d₃₃ was 2 to 20% from the measured one, and a soft crystal's coefficients, or those whose electrons' and atoms' parts largely cancel, can be much further off."}, "notes": ["The values leave out spin–orbit coupling.", "The remaining notes are on the crystal's structure and ground state.", "With spin–orbit coupling a gap in r²SCAN is usually too narrow, so it needn't be nearer the real one than the gap without."], "caution": "Some of these results are doubtful; see the notes after them.", "values": {"largest_longitudinal_e_C_per_m2": null, "largest_longitudinal_d_pC_per_N": null, "largest_shear_d_pC_per_N": null, "size_of_hydrostatic_d_pC_per_N": null, "largest_longitudinal_g_mV_m_per_N": null, "largest_thickness_coupling_k2_percent": null, "largest_shear_thickness_coupling_k2_percent": null, "largest_clamped_film_e31f_C_per_m2": null, "largest_harvesting_figure_GPa": null, "e_C_per_m2": null, "d_pC_per_N": null}, "structure": {"cell": {"a": 9.516, "b": 11.87, "c": 5.447}, "sites": [["Bi", "4a", 0, 0.1005, 0], ["Bi", "8b", 0.1917, 0.3828, -0.0135], ["Ga", "4a", 0, 0.3047, 0.5409], ["O", "4a", 0, 0.276, 0.2131], ["O", "4a", 0, 0.4395, 0.7151], ["O", "8b", 0.1494, 0.0334, 0.2598], ["O", "8b", 0.1634, 0.2492, 0.6943]], "relaxed_in": "r²SCAN", "starting_structure": "a calculated one from the Alexandria database"}, "ground_state": {"method": "r²SCAN", "program": "dft", "energy_above_hull_meV_per_atom": 58, "magnetic_order": "none"}, "notes_on_the_results": {"notes": ["No reliable coefficients were found. A vibration at Γ is imaginary, at 93i cm⁻¹, so in r²SCAN the crystal would distort, unless zero-point motion or heat holds it. The response to a strain is given only at a minimum. That vibration's kinetic energy is 71% O and 23% Bi. Moving the atoms along the vibration at 93i cm⁻¹ would lower the space group to Cc.", "The remaining notes are on the crystal's structure and ground state.", "Without spin–orbit coupling, a wide gap in r²SCAN of an oxide of Bi is typically within about 10% of the measured edge of absorption."]}, "run_times": {"this_property": ["r²SCAN DFPT Γ-point phonons, permittivity and Born charges with their ground state (20 atoms, 32 k-points, further k-points of its own for the field's response): 81 s on 16 vCPUs (Intel Xeon)."]}}